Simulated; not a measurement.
{"material": "YAu on Cd₂SeTe(001)", "family": "metallic compounds on III–V and II–VI semiconductors", "design": {"semiconductor": "Cd2SeTe", "face": "(001)", "contact": "YAu"}, "name": "YAu on Cd₂SeTe(001)", "semiconductor": "Cd2SeTe", "semiconductor_face": "(001)", "contact": "YAu", "contact_structure": "relaxed from COD 1510318", "contact_space_group": "Pm-3m", "spin": "none, so any magnetic order is left out", "terminating_element": null, "segregated_element": null, "method": "Periodic cells of alternating semiconductor and contact, each with two interfaces and its own orientation of the contact, which takes the strain. The learned potential PET-MAD chose each cell's endings and arrangement. Our DFT code then relaxed all but the semiconductor's middle in r²SCAN (PAW, 480 eV). A barrier joins r²SCAN's Fermi level to the bulk's HSE06 band edges through the electrostatic potential in that middle, with spin–orbit coupling in the valence edge. It and the interface energy are means of the cell's two interfaces. The interface energy is against the bulk semiconductor and the strained contact, whose strain energy is the learned potential's, at the chemical potentials given, which are in the middle of any range that is left free, and against the pure element for any added atoms. That with no reservoir has each cell at the potentials that favour it least, of those that the two crystals allow with the difference between the two mixed elements held as given. A relaxation has settled once its forces are under 0.12 eV/Å and the next step promises under 0.03 eV, or once they are under 0.35 eV/Å and two steps have gained under 0.03 eV.", "check_against_measurements": {"summary": "This method failed its comparison with measurements on such contacts. Against 47 published barriers of cleanly laid contacts on III–V crystals, nearly all pure metals and two on an antimony-covered face, it was 0.30 eV off (root mean square), and 0.19 eV too low on average. The difference between two contacts on one crystal was 0.22 eV off, which is worse than the 0.17 eV of predicting none, though the difference between two semiconductors under one metal did beat that. These compounds, the ordered alloys and interface energies are unchecked. So these values are this method's, and aren't known to be a real contact's.", "properties": {}}, "notes": ["every interface is clean and at 0 K; the search lets the outer 3 to 4 Å of each crystal mix, which for a reactive metal can take up most or all of the contact, as that may be only 11 Å thick", "the search is short and can miss the lowest arrangement, and the barriers have no image lowering or band bending", "the k-mesh is shifted to leave out the zone's centre, so states at a band's very edge aren't sampled; a negative barrier means that the Fermi level lies in the band, and its size is rough", "VASP supplied the band edges' small steps from the k-mesh to the true extrema, and the spin–orbit shift", "the two mixed elements' chemical potentials differ as the energies of formation of CdSe and CdTe do, or as nearly as the contact allows", "Cd₂SeTe is an ordered crystal, which stands for the alloy with equal parts", "a parent compound's calculated gap is 0.2 to 0.4 eV too narrow, so this crystal's is probably narrower than the real alloy's", "the comparison with measurements above has no II–VI crystal; in a separate one, electron barriers on ZnS, ZnTe and CdTe were nearly 0.4 eV too low"], "caution": "Some of these results are doubtful; see the notes after them.", "electron_barrier_eV": -0.33, "hole_barrier_eV": 1.43, "hse06_band_gap_eV": 1.1, "interface_energy_J_per_m2": -0.91, "interface_energy_with_no_reservoir_J_per_m2": 0.1, "values_are": "means over the cells", "cells_without_a_result": 0, "barrier_standard_error_eV": 0.2, "barrier_standard_error_is": "from the difference between a cell's two interfaces", "chemical_potentials_against_the_elements_eV": {"Cd": -0.55, "Se": -0.95, "Te": -0.55, "Y": -0.94, "Au": -0.94}, "cells": [{"contact_face": "(100)", "contact_strains_percent": [-0.7, -0.8], "area_angstrom2": 101.3, "formula": "Au32Cd40Se27Te21Y41", "electron_barrier_eV": -0.33, "hole_barrier_eV": 1.43, "interface_energy_J_per_m2": -0.91, "rough_electron_barriers_at_the_semiconductors_upper_and_lower_faces_from_the_field_in_its_middle_eV": [-0.53, -0.13], "depth_of_the_deepest_atom_whose_bonding_differs_from_the_bulks_angstrom": 4.6, "k_mesh": [4, 4, 1], "largest_force_eV_per_angstrom": 0.083, "relaxation_settled": true, "thickest_mixed_layer_angstrom": 5.1, "contact_atoms": 73, "contact_atoms_over_3.6_angstrom_from_the_semiconductors": 43, "structure_from_the_learned_potential": {"lattice_angstrom": [[-9.0, 4.501, 0.0], [-4.5, -9.002, 0.0], [3.447, 3.047, 44.001]], "species": ["Au", "Au", "Au", "Au", "Au", "Au", "Au", "Au", "Cd", "Y", "Y", "Y", "Y", "Y", "Y", "Y", "Se", "Se", "Te", "Se", "Se", "Se", "Cd", "Y", "Cd", "Cd", "Y", "Cd", "Te", "Te", "Te", "Te", "Te", "Cd", "Cd", "Cd", "Cd", "Cd", "Se", "Se", "Se", "Se", "Se", "Cd", "Cd", "Cd", "Cd", "Cd", "Te", "Te", "Te", "Te", "Te", "Cd", "Cd", "Cd", "Cd", "Cd", "Se", "Se", "Se", "Se", "Se", "Cd", "Cd", "Cd", "Cd", "Cd", "Te", "Te", "Te", "Te", "Te", "Cd", "Cd", "Cd", "Cd", "Cd", "Se", "Se", "Se", "Se", "Se", "Cd", "Cd", "Cd", "Cd", "Cd", "Te", "Te", "Te", "Te", "Te", "Cd", "Cd", "Cd", "Cd", "Cd", "Se", "Se", "Se", "Se", "Se", "Se", "Se", "Y", "Y", "Y", "Y", "Y", "Y", "Y", "Y", "Au", "Au", "Au", "Au", "Au", "Au", "Au", "Au", "Y", "Y", "Y", "Y", "Y", "Y", "Y", "Y", "Au", "Au", "Au", "Au", "Au", "Au", "Au", "Au", "Y", "Y", "Y", "Y", "Y", "Y", "Y", "Y", "Au", "Au", "Au", "Au", "Au", "Au", "Au", "Au", "Y", "Y", "Y", "Y", "Y", "Y", "Y", "Y"], "cartesian_positions_angstrom": [[-7.875, 3.851, -18.166], [-2.476, -1.814, -18.13], [-9.055, -4.171, -18.136], [-4.58, -6.502, -18.102], [-10.288, -0.998, -18.137], [-6.597, 0.246, -18.065], [-3.424, 1.356, -18.022], [-5.584, -2.978, -17.951], [-9.023, 1.519, -16.828], [-11.262, -3.166, -16.274], [-6.771, -5.035, -16.112], [-2.899, -4.074, -16.049], [-8.19, -1.374, -16.011], [-4.645, -0.938, -15.992], [-1.115, 0.031, -15.978], [-6.012, 2.377, -15.853], [-4.448, -6.326, -15.21], [-3.39, 1.528, -15.14], [-9.079, -4.018, -14.364], [-2.523, -1.84, -14.314], [-12.372, -5.037, -14.257], [-6.627, 0.055, -14.112], [-5.773, -3.204, -13.689], [-8.998, 1.512, -13.622], [-10.608, -1.118, -13.367], [-6.597, -5.791, -12.654], [-11.1, -4.481, -11.773], [-2.473, -3.325, -11.754], [-4.276, -6.834, -11.156], [-8.981, -6.616, -11.144], [-8.998, -2.295, -11.055], [-4.922, -2.318, -10.946], [-8.751, 2.319, -10.743], [-4.574, 0.08, -9.439], [-4.454, -4.61, -9.317], [-8.971, -0.176, -9.204], [-8.849, -4.521, -9.197], [-4.639, -8.807, -9.145], [-11.238, -4.486, -7.865], [-11.247, 0.003, -7.827], [-6.665, -4.525, -7.779], [-6.716, -0.004, -7.81], [-2.381, 0.014, -7.836], [-6.75, 2.25, -6.324], [-11.251, -2.25, -6.324], [-6.75, -6.751, -6.324], [-6.75, -2.25, -6.324], [-2.25, -2.25, -6.324], [-4.5, 2.25, -4.631], [-9.0, -2.25, -4.631], [-4.5, -6.751, -4.631], [-4.5, -2.25, -4.631], [-9.0, 2.25, -4.631], [-9.0, -4.501, -2.94], [-9.0, 0.0, -2.94], [-4.5, -4.501, -2.94], [-4.5, 0.0, -2.94], [0.0, 0.0, -2.94], [-11.251, -4.501, -1.47], [-11.251, 0.0, -1.47], [-6.75, -4.501, -1.47], [-6.75, 0.0, -1.47], [-2.25, 0.0, -1.47], [-6.75, 2.25, 0.0], [-11.251, -2.25, 0.0], [-6.75, -6.751, 0.0], [-6.75, -2.25, 0.0], [-2.25, -2.25, 0.0], [-4.5, 2.25, 1.693], [-9.0, -2.25, 1.693], [-4.5, -6.751, 1.693], [-4.5, -2.25, 1.693], [-9.0, 2.25, 1.693], [-9.0, -4.501, 3.384], [-9.0, 0.0, 3.384], [-4.5, -4.501, 3.384], [-4.5, 0.0, 3.384], [0.0, 0.0, 3.384], [-11.251, -4.501, 4.854], [-11.251, 0.0, 4.854], [-6.75, -4.501, 4.854], [-6.75, 0.0, 4.854], [-2.25, 0.0, 4.854], [-6.75, 2.25, 6.324], [-11.251, -2.25, 6.324], [-6.75, -6.751, 6.324], [-6.75, -2.25, 6.324], [-2.25, -2.25, 6.324], [-4.514, 2.101, 8.045], [-9.002, -2.262, 8.05], [-4.525, -6.449, 8.083], [-4.476, -2.56, 8.081], [-8.99, 2.374, 8.052], [-9.291, 0.047, 9.558], [-8.701, -4.576, 9.546], [-0.229, 0.243, 9.534], [-4.28, -0.259, 9.541], [-4.498, -4.498, 10.622], [-2.254, 0.004, 11.516], [-5.618, -1.122, 11.816], [-6.755, 2.253, 11.819], [-12.394, -3.374, 11.815], [-10.178, 1.051, 11.849], [-7.831, -5.545, 11.85], [-9.006, -2.245, 11.926], [-4.485, 1.145, 13.166], [-9.022, 3.362, 13.164], [-3.377, -2.215, 13.213], [-5.633, -6.783, 13.215], [-11.288, -1.15, 13.263], [-10.153, -4.516, 13.242], [-7.856, 0.022, 13.241], [-6.729, -3.348, 13.269], [-4.503, -4.493, 14.928], [-2.251, -0.002, 15.131], [-9.003, -2.257, 15.272], [-6.741, 2.263, 15.239], [-10.136, 1.126, 15.236], [-5.626, -1.139, 15.274], [-7.874, -5.616, 15.265], [-12.352, -3.372, 15.282], [-7.88, 0.006, 16.906], [-4.488, 1.119, 16.897], [-10.117, -4.504, 16.933], [-6.725, -3.385, 16.931], [-3.373, -2.271, 16.89], [-9.01, 3.369, 16.893], [-5.61, -6.729, 16.875], [-11.263, -1.104, 16.92], [-10.098, 1.119, 18.789], [-6.752, 2.226, 18.736], [-12.401, -3.366, 18.704], [-8.982, -2.225, 18.72], [-5.635, -1.103, 18.727], [-2.231, 0.032, 18.647], [-7.842, -5.653, 18.729], [-4.506, -4.521, 18.76], [-7.846, -0.007, 20.543], [-4.487, 1.136, 20.595], [-10.114, -4.516, 20.533], [-6.77, -3.377, 20.588], [-3.373, -2.214, 20.492], [-8.972, 3.399, 20.567], [-5.628, -6.77, 20.556], [-11.232, -1.169, 20.565], [-10.16, 1.152, 22.207], [-6.706, 2.304, 22.433], [-12.31, -3.42, 22.444], [-9.025, -2.352, 22.449], [-5.554, -1.166, 22.395], [-2.27, -0.066, 22.412], [-7.914, -5.588, 22.451], [-4.464, -4.443, 22.222], [-7.883, -0.005, 24.052], [-4.439, 1.085, 24.282], [-10.125, -4.534, 24.198], [-6.704, -3.382, 24.283], [-3.354, -2.301, 24.213], [-9.038, 3.359, 24.247], [-5.598, -6.727, 24.123], [-11.254, -1.102, 24.206]]}, "structure_relaxed_in_r2scan": {"lattice_angstrom": [[-9.0, 4.501, 0.0], [-4.5, -9.002, 0.0], [3.443, 3.027, 43.963]], "species": ["Au", "Au", "Au", "Au", "Au", "Au", "Au", "Au", "Cd", "Y", "Y", "Y", "Y", "Y", "Y", "Y", "Se", "Se", "Te", "Se", "Se", "Se", "Cd", "Y", "Cd", "Cd", "Y", "Cd", "Te", "Te", "Te", "Te", "Te", "Cd", "Cd", "Cd", "Cd", "Cd", "Se", "Se", "Se", "Se", "Se", "Cd", "Cd", "Cd", "Cd", "Cd", "Te", "Te", "Te", "Te", "Te", "Cd", "Cd", "Cd", "Cd", "Cd", "Se", "Se", "Se", "Se", "Se", "Cd", "Cd", "Cd", "Cd", "Cd", "Te", "Te", "Te", "Te", "Te", "Cd", "Cd", "Cd", "Cd", "Cd", "Se", "Se", "Se", "Se", "Se", "Cd", "Cd", "Cd", "Cd", "Cd", "Te", "Te", "Te", "Te", "Te", "Cd", "Cd", "Cd", "Cd", "Cd", "Se", "Se", "Se", "Se", "Se", "Se", "Se", "Y", "Y", "Y", "Y", "Y", "Y", "Y", "Y", "Au", "Au", "Au", "Au", "Au", "Au", "Au", "Au", "Y", "Y", "Y", "Y", "Y", "Y", "Y", "Y", "Au", "Au", "Au", "Au", "Au", "Au", "Au", "Au", "Y", "Y", "Y", "Y", "Y", "Y", "Y", "Y", "Au", "Au", "Au", "Au", "Au", "Au", "Au", "Au", "Y", "Y", "Y", "Y", "Y", "Y", "Y", "Y"], "cartesian_positions_angstrom": [[-7.891, 3.803, -18.153], [-2.414, -1.83, -18.192], [-8.998, -4.124, -18.144], [-4.657, -6.441, -18.078], [-10.264, -0.974, -18.129], [-6.674, 0.272, -18.102], [-3.431, 1.373, -18.004], [-5.588, -2.981, -17.905], [-9.051, 1.489, -16.837], [-11.266, -3.155, -16.295], [-6.79, -5.046, -16.064], [-2.953, -4.058, -16.108], [-8.175, -1.4, -15.999], [-4.645, -0.894, -16.004], [-1.112, 0.055, -16.003], [-6.064, 2.376, -15.842], [-4.428, -6.321, -15.189], [-3.402, 1.527, -15.13], [-9.103, -4.034, -14.397], [-2.517, -1.849, -14.362], [-12.418, -5.06, -14.217], [-6.657, 0.068, -14.108], [-5.727, -3.188, -13.72], [-9.046, 1.463, -13.575], [-10.675, -1.137, -13.448], [-6.616, -5.719, -12.652], [-11.12, -4.477, -11.768], [-2.501, -3.465, -11.759], [-4.296, -6.84, -11.089], [-8.973, -6.621, -11.092], [-9.002, -2.306, -11.033], [-4.911, -2.306, -10.922], [-8.663, 2.324, -10.7], [-4.574, 0.073, -9.426], [-4.466, -4.589, -9.309], [-8.973, -0.161, -9.224], [-8.837, -4.506, -9.197], [-4.634, -8.845, -9.127], [-11.222, -4.484, -7.808], [-11.246, 0.009, -7.793], [-6.661, -4.526, -7.736], [-6.726, -0.007, -7.769], [-2.379, 0.015, -7.792], [-6.75, 2.25, -6.324], [-11.251, -2.25, -6.324], [-6.75, -6.751, -6.324], [-6.75, -2.25, -6.324], [-2.25, -2.25, -6.324], [-4.5, 2.25, -4.631], [-9.0, -2.25, -4.631], [-4.5, -6.751, -4.631], [-4.5, -2.25, -4.631], [-9.0, 2.25, -4.631], [-9.0, -4.501, -2.94], [-9.0, 0.0, -2.94], [-4.5, -4.501, -2.94], [-4.5, 0.0, -2.94], [0.0, 0.0, -2.94], [-11.251, -4.501, -1.47], [-11.251, 0.0, -1.47], [-6.75, -4.501, -1.47], [-6.75, 0.0, -1.47], [-2.25, 0.0, -1.47], [-6.75, 2.25, 0.0], [-11.251, -2.25, 0.0], [-6.75, -6.751, 0.0], [-6.75, -2.25, 0.0], [-2.25, -2.25, 0.0], [-4.5, 2.25, 1.693], [-9.0, -2.25, 1.693], [-4.5, -6.751, 1.693], [-4.5, -2.25, 1.693], [-9.0, 2.25, 1.693], [-9.0, -4.501, 3.384], [-9.0, 0.0, 3.384], [-4.5, -4.501, 3.384], [-4.5, 0.0, 3.384], [0.0, 0.0, 3.384], [-11.251, -4.501, 4.854], [-11.251, 0.0, 4.854], [-6.75, -4.501, 4.854], [-6.75, 0.0, 4.854], [-2.25, 0.0, 4.854], [-6.75, 2.25, 6.324], [-11.251, -2.25, 6.324], [-6.75, -6.751, 6.324], [-6.75, -2.25, 6.324], [-2.25, -2.25, 6.324], [-4.515, 2.106, 8.041], [-9.001, -2.255, 8.028], [-4.522, -6.444, 8.043], [-4.479, -2.563, 8.045], [-8.986, 2.383, 8.044], [-9.306, 0.048, 9.575], [-8.684, -4.562, 9.568], [-0.235, 0.267, 9.551], [-4.268, -0.274, 9.557], [-4.499, -4.509, 10.684], [-2.249, 0.002, 11.485], [-5.606, -1.142, 11.826], [-6.751, 2.245, 11.854], [-12.395, -3.369, 11.818], [-10.2, 1.038, 11.865], [-7.805, -5.54, 11.867], [-9.0, -2.25, 11.95], [-4.468, 1.132, 13.17], [-9.032, 3.368, 13.166], [-3.363, -2.208, 13.267], [-5.633, -6.791, 13.261], [-11.292, -1.159, 13.29], [-10.148, -4.52, 13.246], [-7.858, 0.016, 13.242], [-6.716, -3.346, 13.299], [-4.497, -4.487, 14.959], [-2.253, -0.005, 15.165], [-9.007, -2.269, 15.295], [-6.742, 2.263, 15.251], [-10.12, 1.142, 15.256], [-5.639, -1.137, 15.284], [-7.881, -5.634, 15.266], [-12.335, -3.38, 15.293], [-7.882, 0.001, 16.913], [-4.486, 1.11, 16.9], [-10.115, -4.509, 16.928], [-6.718, -3.393, 16.946], [-3.376, -2.268, 16.919], [-9.013, 3.376, 16.901], [-5.608, -6.736, 16.908], [-11.267, -1.098, 16.94], [-10.124, 1.126, 18.778], [-6.746, 2.233, 18.743], [-12.378, -3.374, 18.694], [-8.993, -2.244, 18.7], [-5.615, -1.114, 18.738], [-2.24, 0.016, 18.656], [-7.864, -5.649, 18.72], [-4.496, -4.517, 18.788], [-7.858, -0.017, 20.511], [-4.485, 1.139, 20.562], [-10.117, -4.507, 20.526], [-6.773, -3.38, 20.558], [-3.374, -2.22, 20.538], [-8.973, 3.399, 20.541], [-5.631, -6.778, 20.536], [-11.228, -1.17, 20.551], [-10.118, 1.142, 22.188], [-6.731, 2.246, 22.388], [-12.371, -3.393, 22.419], [-8.991, -2.323, 22.441], [-5.623, -1.138, 22.347], [-2.244, -0.04, 22.39], [-7.863, -5.593, 22.422], [-4.481, -4.48, 22.218], [-7.893, -0.019, 24.074], [-4.443, 1.09, 24.212], [-10.128, -4.532, 24.111], [-6.694, -3.376, 24.244], [-3.369, -2.286, 24.176], [-9.035, 3.354, 24.191], [-5.61, -6.729, 24.134], [-11.257, -1.098, 24.162]]}}], "notes_on_the_results": {"notes": ["in cell 1 the two interfaces together are rich in the semiconductor's anions, as the search could choose among a face's endings and add atoms; a real contact with fewer to draw on could have another barrier", "at electron barriers under 0.14 eV the Fermi level is inside r²SCAN's own conduction band, whose electrons may hold the barrier up", "in its cell the two crystals have mixed, so the interface isn't abrupt: the barrier there is that of the mixed layer found, and not of the contact's own crystal and face, and the interface energy includes the heat of that reaction, as far as this thin cell and short search let it go", "the search could add or remove atoms at the chemical potentials given, as if from a reservoir, and the interface energy includes what that gained; had the two crystals been their only source, with pure elements left over or the alloy's proportions shifted, the same cells would give 0.10 J/m², or less if those elements reacted in turn", "along (001) this ordered alloy is a stack of pure planes, and the search tried only three of each face's four endings, so which parent compound's layer meets the contact, and a surplus of up to a plane, may come from that limit or from only a slight preference"]}, "run_times": ["structure search with the learned potential PET-MAD, 3 runs (152 to 171 atoms): 583 to 919 s each on 16 vCPUs (AMD EPYC, Intel Xeon).", "r²SCAN relaxation in our DFT code (161 atoms): 226 s on 60 vCPUs (Intel Xeon).", "r²SCAN single point in our DFT code (161 atoms): 1,008 s on 60 vCPUs (AMD EPYC)."]}